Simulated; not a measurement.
{"formula": "Y5Ir2Bi", "space_group": "I4/mcm", "property": "electric field gradients and quadrupole couplings", "method": {"name": "r²SCAN", "program": "dft", "known_error": "These runs use the DFT code's usual PAW data, as the ground state did."}, "notes": ["Spin–orbit coupling is left out, which can move the gradients at and beside Ir and Bi. In our tests it moved some heavy elements' by next to nothing, and Bi's in Bi₂Se₃ by over half.", "The gradients are those of the magnetic state, whose order, uneven filling of the orbitals or slight distortion can give a site a gradient or an asymmetry that the structure's symmetry forbids. Where it makes a site's atoms differ, the largest is given. An NQR line leaves out the hyperfine field of that order, which would split it."], "caution": "Some of these results are doubtful; see the notes after them.", "values": {"sites": {"Y1": {"Vzz_1e21_V_per_m2": 10.6, "asymmetry": 0.0}, "Y2": {"Vzz_1e21_V_per_m2": 2.11, "asymmetry": 0.81}, "Ir": {"Vzz_1e21_V_per_m2": 11.5, "asymmetry": 0.54, "isotope": "191Ir", "quadrupole_coupling_size_MHz": 227, "highest_NQR_line_MHz": 119}, "Bi": {"Vzz_1e21_V_per_m2": 0.97, "asymmetry": 0.0, "Vzz_axis": "along c (towards a neighbouring Y)", "isotope": "209Bi", "quadrupole_coupling_size_MHz": 9.93, "highest_NQR_line_MHz": 1.65}}}, "structure": {"cell": {"a": 7.75, "c": 13.902}, "sites": [["Y", "4c", 0, 0, 0], ["Y", "16l", 0.157, 0.657, 0.131], ["Ir", "8h", 0.3592, 0.8592, 0], ["Bi", "4a", 0, 0, 0.25]], "relaxed_in": "r²SCAN", "starting_structure": "a calculated one from the Alexandria database"}, "ground_state": {"method": "r²SCAN", "program": "dft", "energy_above_hull_meV_per_atom": 27, "magnetic_order": "ferromagnetic", "kind_of_order_is_decided_in_this_method": false}, "notes_on_the_results": {"notes": ["The gradients are for atoms at rest. Vzz is the tensor's principal value of largest size. A coupling is the size of eQVzz/h, for the isotope's tabulated quadrupole moment Q (Stone, IAEA, INDC(NDS)-0833, 2021, and for Bi arXiv:2503.19488). A site's number counts its element's sites in the structure's order.", "The gradient at Ir is less sure than the known error says.", "At Y1, Y2 and Ir, a coarser mesh of k-points may change the gradient by up to a quarter, or by 0.04 × 10²¹ V/m² where it is small.", "Where the asymmetry is near 1, Vzz's sign and axis say little.", "The remaining notes are on the crystal's structure and ground state.", "The magnetic order is undecided, since the lowest states are too close to rank with confidence. DFT often gives a metal weak moments that the real one lacks, so this one's may not be real."]}, "run_times": {"this_property": ["r²SCAN single point with electric field gradients (16 atoms, 432 k-points, spin-polarised): 4.4 min on 16 vCPUs (Intel Xeon).", "r²SCAN single point with electric field gradients on a coarser k-mesh as a check (16 atoms, 245 k-points, spin-polarised): 5.6 min on 4 vCPUs (Intel Xeon).", "Together these used 93 vCPU-minutes."]}}